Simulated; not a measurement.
{"formula": "Sn2TeSe", "space_group": "R3m", "property": "surface energy and work function", "of": {"face": "(0 1 -1 5)", "terminations": ["Se, with Sn at 0.09 Å beneath it as cut", "SnTe, with Sn at 0.30 Å beneath it as cut"]}, "method": {"name": "r²SCAN+rVV10 on a slab", "program": "dft", "known_error": "In our r²SCAN tests, work functions were 0.2 eV too low on average and up to 0.7 (37 faces of 16 crystals), and five elements' mean surface energies within 21% of measurement; compounds' are untested."}, "notes": ["The surface stress is rough: in our test on one face of a metal, it went from 0.8 to 1.9 N/m with the mesh and the thickness.", "Layers, chains or molecules can stay where the learned potential left them, with forces under the limit, so the outer atoms' moves are unsure.", "The cut breaks 4.7 Sn–Se (2.84 to 3.31 Å) and 2.3 Sn–Te (2.96 Å) bonds per nm², besides 4.7 Sn–Te (3.65 Å) contacts, for the two new faces together.", "The slab's two sides differ, so its energy and stress are their means, and any pair of numbers is in the order of the terminations.", "The slab is bare and stoichiometric. A learned potential (PET-OMat) chose its cut and starting positions, from which r²SCAN+rVV10 relaxed it, with its middle held. A reconstruction may have been missed, and no other thickness was tried.", "The values leave out spin–orbit coupling."], "caution": "Some of these results are doubtful; see the notes after them.", "structure": {"cell": {"a": 4.202, "c": 24.507}, "sites": [["Sn", "3a", 0, 0, 0], ["Sn", "3a", 0, 0, 0.1809], ["Te", "3a", 0, 0, 0.4027], ["Se", "3a", 0, 0, 0.5747]], "relaxed_in": "r²SCAN+rVV10", "starting_structure": "a calculated one from the Alexandria database", "slab": {"atoms": 20, "thickness_A": 14.6, "surface_cell": {"a": 4.2, "b": 10.39, "gamma": 78.3}}}, "values": {"mean_surface_energy_J_per_m2": 0.33, "work_function_eV": null, "mean_tensile_surface_stress_averaged_over_directions_N_per_m": 0.4, "outer_atoms_move_out_from_slab_middle_A": [{"Se": -0.28}, {"Sn": -0.21, "Te": -0.06}]}, "ground_state": {"method": "r²SCAN+rVV10", "program": "dft", "energy_above_hull_meV_per_atom": 86, "magnetic_order": "none"}, "notes_on_the_results": {"notes": ["The crystal has next to no gap, but the slab has one of 0.33 eV, and its Fermi level is taken at the middle of that. So its levels are unreliable, and aren't given as values.", "Another cut of this face gives 0.4 J/m², as the mean of its two sides.", "The remaining notes are on the crystal's structure and ground state.", "Another structure of this formula, one from Alexandria in space group R-3m, lies 54 meV per atom below the crystal.", "The ground state's bands, in r²SCAN+rVV10, touch or overlap only slightly, and that functional can close a real gap."]}, "run_times": {"this_property": ["The learned potential PET-OMat, first guess at the structure, which DFT may not use (4 atoms): 11 s on 4 vCPUs (AMD EPYC).", "The learned potential PET-OMat, screening and relaxations of candidate slabs, 3 runs (at most 112 atoms): from 23 s (1 face) to 2.8 min (13 faces) on 16 vCPUs (AMD EPYC), summing to 4.0 min.", "r²SCAN+rVV10 relaxation in a fixed cell, 6 runs (cell with vacuum): from 9 s (8 atoms, 81 k-points, 5 steps) to 6.3 min (40 atoms, 18 k-points, 11 steps) on 16 vCPUs, summing to 12 min.", "r²SCAN+rVV10 single point, 6 runs: from 33 s (8 atoms, 988 k-points) to 66 s (40 atoms, 39 k-points, cell with vacuum) on 16 vCPUs (AMD EPYC), summing to 4.3 min.", "r²SCAN+rVV10 single point, 5 runs: from 12 s (8 atoms, 169 k-points, cell with vacuum) to 2.8 min (4 atoms, 1,794 k-points) on 4 vCPUs, summing to 5.2 min.", "r²SCAN+rVV10 single point with band energies, 3 runs (cell with vacuum): from 2.5 min (20 atoms, 78 k-points, bands at 24 k-points) to 3.6 min (40 atoms, 39 k-points, bands at 15 k-points) on 16 vCPUs (Intel Xeon), summing to 9.2 min.", "Together these used 8.3 vCPU-hours.", "These runs were for 6 cuts of its faces together."]}}